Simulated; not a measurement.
{"formula": "La2YPdPt2Sn3", "space_group": "Amm2", "property": "electric field gradients and quadrupole couplings", "method": {"name": "r²SCAN", "program": "our DFT code", "known_error": "These runs use's own PAW data, which differ from the ground state's."}, "notes": ["The gradients are for atoms at rest. Vzz is the tensor's principal value of largest size. A coupling is the size of eQVzz/h, for the isotope's tabulated quadrupole moment Q (Stone, IAEA, INDC(NDS)-0833, 2021). A site's number counts its element's sites in the structure's order.", "Spin–orbit coupling is left out, which can move the gradients at and beside Pt and Sn. In our tests it moved some heavy elements' by next to nothing, and Bi's in Bi₂Se₃ by over half.", "We haven't compared a gradient at Pt with measurement, so the known error doesn't cover it."], "structure": {"cell": {"a": 4.15, "b": 13.218, "c": 7.629}, "sites": [["La", "4d", 0, 0.2072, 0], ["Y", "2a", 0, 0, 0.381], ["Pd", "2a", 0, 0, 0.7842], ["Pt", "4e", 0.5, 0.1612, 0.2936], ["Sn", "2b", 0.5, 0, 0.045], ["Sn", "4e", 0.5, 0.1227, 0.6628]], "relaxed_in": "r²SCAN", "starting_structure": "a calculated one from the Open Quantum Materials Database"}, "values": {"sites": {"La": {"Vzz_1e21_V_per_m2": 4.74, "asymmetry": 0.7, "isotope": "139La", "quadrupole_coupling_size_MHz": 23.6, "highest_NQR_line_MHz": 4.8}, "Y": {"Vzz_1e21_V_per_m2": 3.06, "asymmetry": 0.11}, "Pd": {"Vzz_1e21_V_per_m2": 1.27, "asymmetry": 0.13, "isotope": "105Pd", "quadrupole_coupling_size_MHz": 20.2, "highest_NQR_line_MHz": 6.04}, "Pt": {"Vzz_1e21_V_per_m2": 33.4, "asymmetry": 0.1, "Vzz_axis": "along a"}, "Sn1": {"Vzz_1e21_V_per_m2": 11.4, "asymmetry": 0.22}, "Sn2": {"Vzz_1e21_V_per_m2": 9.23, "asymmetry": 0.56}}}, "ground_state": {"method": "r²SCAN", "program": "our DFT code", "energy_above_hull_meV_per_atom": 12, "magnetic_order": "none"}, "notes_on_the_results": {"notes": ["By Löwdin's projections in our DFT code, Pt's d orbitals hold 9.04 electrons, and dxy + dx²−y² − (dxz + dyz)/2 − dz² is +0.01, with z along the axis of Vzz. These counts move charge from anions to cations, so they compare only between sites with like neighbours, and to about 0.03 electron. A positive imbalance makes Vzz more positive, but uneven p orbitals, which aren't counted, often outweigh it.", "The gradient at Pd and Pt is what is left of large parts that cancel. In our repeats of gradients over 0.3 × 10²¹ V/m² that passed our other checks, our DFT code's and VASP's sizes differed by over a quarter at 3 of 36 sites of Pd.", "At La, Y, Pd, Sn1 and Sn2, a coarser mesh of k-points may change the gradient by up to a quarter, or by 0.04 × 10²¹ V/m² where it is small."]}, "run_times": {"this_property": ["Our DFT code, r²SCAN single point with electric field gradients (9 atoms, 1,920 k-points): 58 s on 16 vCPUs (Intel Xeon).", "Our DFT code, r²SCAN single point with electric field gradients on a coarser k-mesh as a check (9 atoms, 960 k-points): 2.4 min on 4 vCPUs (Intel Xeon).", "Our DFT code, r²SCAN single point (9 atoms, 480 k-points): 60 s on 4 vCPUs (AMD EPYC).", "Together these used 29 vCPU-minutes."]}}